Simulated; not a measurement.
{"formula": "CrFeP", "space_group": "Pnma", "property": "shifts of the vibrations at Γ with pressure", "method": {"name": "harmonic modes at Γ, from force constants by displacements in r²SCAN, in cells with 2% less and more volume, with the shape and atoms relaxed, in the same magnetic order", "program": "The DFT code, with our own scripts for the modes and their slopes", "known_error": "We haven't tested a magnet's slopes against measurement, but in 14 insulators without moments, half of 62 measured slopes, all under 10 cm⁻¹ per GPa, were met within 0.4."}, "notes": ["Those differ slightly, which adds to the error of any difference between the runs, and can by itself fail a check.", "A Grüneisen parameter is −d ln ν/d ln V, and a slope is that times the frequency over the bulk modulus, both at zero pressure and 0 K.", "Polar modes are taken at their transverse frequencies.", "In our tests, two codes' Grüneisen parameters differed by up to 0.15 for lines above 170 cm⁻¹, and mostly by up to 0.4 for those from 90 to 150, and none under 90 was compared.", "The remaining notes are on the crystal's structure and ground state.", "r²SCAN's large moments can open a gap in a chalcogenide or pnictide of Fe, Co or Ni that is really a metal, as FeSe is, though a real gap may also be over twice as wide.", "r²SCAN can choose the wrong magnetic order, or give one to a crystal that really has none."], "structure": {"cell": {"a": 5.854, "b": 3.576, "c": 6.566}, "sites": [["Cr", "4c", 0.0212, 0.25, 0.175], ["Fe", "4c", 0.1444, 0.25, 0.563], ["P", "4c", 0.2752, 0.25, 0.876]], "relaxed_in": "r²SCAN", "starting_structure": "a measured one from the Crystallography Open Database"}, "values": {"highest_mode_slope_cm-1_per_GPa": 3.6, "highest_mode_gruneisen_parameter": 1.42, "least_gruneisen_parameter_of_modes_from_50_cm-1": 1.08, "modes": [{"frequency_cm-1": 187, "symmetry": "Au", "allowed_in": "neither Raman nor infrared", "gruneisen_parameter": 1.48, "slope_cm-1_per_GPa": 1.5, "kinetic_energy_and_motion": "Fe 63%, Cr 21%, P 16%"}, {"frequency_cm-1": 188, "symmetry": "B1u", "allowed_in": "infrared", "gruneisen_parameter": 1.14, "slope_cm-1_per_GPa": 1.2, "kinetic_energy_and_motion": "Cr 66%, Fe 22%"}, {"frequency_cm-1": 198, "symmetry": "B1g", "allowed_in": "Raman", "gruneisen_parameter": 1.67, "slope_cm-1_per_GPa": 1.8, "kinetic_energy_and_motion": "Cr 92%"}, {"frequency_cm-1": 203, "symmetry": "Ag", "allowed_in": "Raman", "gruneisen_parameter": 1.1, "slope_cm-1_per_GPa": 1.2, "kinetic_energy_and_motion": "Cr 55%, P 30%"}, {"frequency_cm-1": 205, "symmetry": "B2g", "allowed_in": "Raman", "gruneisen_parameter": 1.9, "slope_cm-1_per_GPa": 2.1, "kinetic_energy_and_motion": "Cr 89%"}, {"frequency_cm-1": 211, "symmetry": "Ag", "allowed_in": "Raman", "gruneisen_parameter": 2.15, "slope_cm-1_per_GPa": 2.5, "kinetic_energy_and_motion": "Cr 82%"}, {"frequency_cm-1": 216, "symmetry": "Au", "allowed_in": "neither Raman nor infrared", "gruneisen_parameter": 1.64, "slope_cm-1_per_GPa": 1.9, "kinetic_energy_and_motion": "Cr 79%, Fe 16%"}, {"frequency_cm-1": 216, "symmetry": "B3g", "allowed_in": "Raman", "gruneisen_parameter": 1.98, "slope_cm-1_per_GPa": 2.4, "kinetic_energy_and_motion": "Cr 96%"}, {"frequency_cm-1": 221, "symmetry": "B3u", "allowed_in": "infrared", "gruneisen_parameter": 1.79, "slope_cm-1_per_GPa": 2.2, "kinetic_energy_and_motion": "Cr 85%"}, {"frequency_cm-1": 239, "symmetry": "B2g", "allowed_in": "Raman", "gruneisen_parameter": 1.72, "slope_cm-1_per_GPa": 2.2, "kinetic_energy_and_motion": "Cr 83%"}, {"frequency_cm-1": 243, "symmetry": "Ag", "allowed_in": "Raman", "gruneisen_parameter": 1.71, "slope_cm-1_per_GPa": 2.3, "kinetic_energy_and_motion": "Fe 57%, Cr 40%"}, {"frequency_cm-1": 249, "symmetry": "B2u", "allowed_in": "infrared", "gruneisen_parameter": 1.93, "slope_cm-1_per_GPa": 2.6, "kinetic_energy_and_motion": "Cr 59%, Fe 39%"}, {"frequency_cm-1": 251, "symmetry": "B3g", "allowed_in": "Raman", "gruneisen_parameter": 1.27, "slope_cm-1_per_GPa": 1.8, "kinetic_energy_and_motion": "Fe 64%, P 32%"}, {"frequency_cm-1": 271, "symmetry": "B1g", "allowed_in": "Raman", "gruneisen_parameter": 1.08, "slope_cm-1_per_GPa": 1.6, "kinetic_energy_and_motion": "Fe 69%, P 31%"}, {"frequency_cm-1": 272, "symmetry": "B3u", "allowed_in": "infrared", "gruneisen_parameter": 1.96, "slope_cm-1_per_GPa": 2.9, "kinetic_energy_and_motion": "Cr 56%, Fe 39%"}, {"frequency_cm-1": 279, "symmetry": "B1u", "allowed_in": "infrared", "gruneisen_parameter": 1.68, "slope_cm-1_per_GPa": 2.6, "kinetic_energy_and_motion": "Fe 53%, Cr 37%"}, {"frequency_cm-1": 280, "symmetry": "Ag", "allowed_in": "Raman", "gruneisen_parameter": 1.23, "slope_cm-1_per_GPa": 1.9, "kinetic_energy_and_motion": "Fe 67%, P 25%"}, {"frequency_cm-1": 285, "symmetry": "B1u", "allowed_in": "infrared", "gruneisen_parameter": 1.68, "slope_cm-1_per_GPa": 2.6, "kinetic_energy_and_motion": "Cr 53%, Fe 42%"}, {"frequency_cm-1": 291, "symmetry": "B2g", "allowed_in": "Raman", "gruneisen_parameter": 1.73, "slope_cm-1_per_GPa": 2.8, "kinetic_energy_and_motion": "Fe 76%, Cr 20%"}, {"frequency_cm-1": 310, "symmetry": "B3u", "allowed_in": "infrared", "gruneisen_parameter": 1.76, "slope_cm-1_per_GPa": 3.0, "kinetic_energy_and_motion": "Fe 83%, Cr 15%"}, {"frequency_cm-1": 341, "symmetry": "B2g", "allowed_in": "Raman", "gruneisen_parameter": 1.26, "slope_cm-1_per_GPa": 2.4, "kinetic_energy_and_motion": "Fe 77%, P 22%"}, {"frequency_cm-1": 375, "symmetry": "Ag", "allowed_in": "Raman", "gruneisen_parameter": 1.65, "slope_cm-1_per_GPa": 3.4, "kinetic_energy_and_motion": "P 63%, Fe 22%; stretches Fe–P"}, {"frequency_cm-1": 378, "symmetry": "B3u", "allowed_in": "infrared", "gruneisen_parameter": 1.26, "slope_cm-1_per_GPa": 2.6, "kinetic_energy_and_motion": "P 87%"}, {"frequency_cm-1": 379, "symmetry": "B1u", "allowed_in": "infrared", "gruneisen_parameter": 1.48, "slope_cm-1_per_GPa": 3.1, "kinetic_energy_and_motion": "P 77%, Fe 17%; stretches Fe–P"}, {"frequency_cm-1": 386, "symmetry": "B2g", "allowed_in": "Raman", "gruneisen_parameter": 1.51, "slope_cm-1_per_GPa": 3.2, "kinetic_energy_and_motion": "P 73%, Fe 23%; stretches Fe–P"}, {"frequency_cm-1": 406, "symmetry": "Au", "allowed_in": "neither Raman nor infrared", "gruneisen_parameter": 1.7, "slope_cm-1_per_GPa": 3.8, "kinetic_energy_and_motion": "P 79%, Fe 21%; stretches Fe–P"}, {"frequency_cm-1": 418, "symmetry": "B3g", "allowed_in": "Raman", "gruneisen_parameter": 1.76, "slope_cm-1_per_GPa": 4.0, "kinetic_energy_and_motion": "P 67%, Fe 33%; stretches Fe–P"}, {"frequency_cm-1": 422, "symmetry": "B2u", "allowed_in": "infrared", "gruneisen_parameter": 1.54, "slope_cm-1_per_GPa": 3.6, "kinetic_energy_and_motion": "P 75%, Fe 21%; stretches Fe–P"}, {"frequency_cm-1": 430, "symmetry": "B1g", "allowed_in": "Raman", "gruneisen_parameter": 1.74, "slope_cm-1_per_GPa": 4.1, "kinetic_energy_and_motion": "P 64%, Fe 28%; stretches Fe–P"}, {"frequency_cm-1": 431, "symmetry": "B3u", "allowed_in": "infrared", "gruneisen_parameter": 1.65, "slope_cm-1_per_GPa": 3.9, "kinetic_energy_and_motion": "P 84%, Fe 15%; stretches Fe–P"}, {"frequency_cm-1": 444, "symmetry": "B1u", "allowed_in": "infrared", "gruneisen_parameter": 1.56, "slope_cm-1_per_GPa": 3.8, "kinetic_energy_and_motion": "P 74%, Fe 26%; stretches Fe–P"}, {"frequency_cm-1": 457, "symmetry": "Ag", "allowed_in": "Raman", "gruneisen_parameter": 1.59, "slope_cm-1_per_GPa": 4.0, "kinetic_energy_and_motion": "P 71%, Fe 28%; stretches Fe–P"}, {"frequency_cm-1": 459, "symmetry": "B2g", "allowed_in": "Raman", "gruneisen_parameter": 1.42, "slope_cm-1_per_GPa": 3.6, "kinetic_energy_and_motion": "P 93%; stretches Fe–P"}], "bulk_modulus_GPa": 182, "percent_change_of_axes_for_1_percent_of_volume": {"a": 0.4, "b": 0.31, "c": 0.29}}, "ground_state": {"method": "r²SCAN", "program": "dft", "energy_above_hull_meV_per_atom": 0, "magnetic_order": "antiferromagnetic"}, "notes_on_the_results": {"notes": ["A separate calculation of its harmonic spectrum, by frozen waves, found no imaginary mode at its own wavevectors."]}, "run_times": {"this_property": ["r²SCAN relaxation in a fixed cell, 5 runs (12 atoms, 280 k-points, spin-polarised): from 54 s (1 step) to 2.3 min (4 steps) on 16 vCPUs (AMD EPYC), summing to 8.7 min.", "r²SCAN relaxation in a fixed cell (12 atoms, 280 k-points, spin-polarised, 3 steps): 30 s on 16 vCPUs (AMD EPYC).", "r²SCAN finite-difference Γ-point phonons with their ground state, 3 runs (12 atoms, 280 k-points, spin-polarised): 17 to 19 min each on 16 vCPUs (AMD EPYC), summing to 52 min.", "Together these used 16 vCPU-hours."]}}